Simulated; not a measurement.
{"formula": "BaAuSn2As", "space_group": "Cmcm", "property": "Mössbauer parameters", "of": {"nucleus": "197Au"}, "method": {"name": "r²SCAN+rVV10", "program": "dft", "known_error": "Those of linear gold(I) were 11 to 38% too small, and those of square-planar gold(III) up to 1.9 mm/s off, most of all where the measured one is near zero."}, "notes": ["Spin–orbit coupling is left out, which can move the gradients at and beside Au and Sn. In our tests it moved some heavy elements' by next to nothing, and Bi's in Bi₂Se₃ by over half.", "The line was fitted to shifts from −1.47 to +2.45 mm/s, so one outside that range may be further off."], "structure": {"cell": {"a": 4.558, "b": 14.913, "c": 8.349}, "sites": [["Ba", "4c", 0, 0.4343, 0.25], ["Au", "4c", 0, 0.7271, 0.25], ["Sn", "8f", 0, 0.1778, 0.0615], ["As", "4a", 0, 0, 0]], "relaxed_in": "r²SCAN+rVV10", "starting_structure": "a calculated one from the Alexandria database"}, "values": {"sites": {"Au": {"isomer_shift_mm_per_s": null, "quadrupole_splitting_mm_per_s": 1.69, "Vzz_1e21_V_per_m2": 15.0, "asymmetry": 0.61, "Vzz_axis": "along b"}}}, "ground_state": {"method": "r²SCAN+rVV10", "program": "dft", "energy_above_hull_meV_per_atom": 101, "magnetic_order": "none"}, "notes_on_the_results": {"notes": ["The parameters are for atoms at rest. Velocities are for the γ ray of 77.3 keV. The splitting has the sign of eQVzz, for the ground level's tabulated quadrupole moment Q of +547 mb (Stone, IAEA, INDC(NDS)-0833, 2021).", "At Au the isomer shift comes out as +2.98 mm/s.", "By Löwdin's projections in the DFT code, Au's d orbitals hold 9.64 electrons, and dxy + dx²−y² − (dxz + dyz)/2 − dz² is −0.09, with z along the axis of Vzz. These counts move charge from anions to cations, so they compare only between sites with like neighbours, and to about 0.03 electron. A positive imbalance makes Vzz more positive, but uneven p orbitals, which aren't counted, often outweigh it.", "The isomer shift is against a source in Pt, from the density at the nucleus by a straight line that is fitted to the measured shifts of 12 sites. It misses those by nearly a fifth of their range, so the shift isn't given as a value."]}, "run_times": {"this_property": ["r²SCAN+rVV10 single point with electric field gradients (10 atoms, 1,344 k-points): 88 s on 4 vCPUs (Intel Xeon).", "r²SCAN+rVV10 single point with electric field gradients on a coarser k-mesh as a check (10 atoms, 750 k-points): 84 s on 4 vCPUs (Intel Xeon).", "r²SCAN+rVV10 single point (10 atoms, 384 k-points): 21 s on 16 vCPUs (AMD EPYC).", "Together these used 17 vCPU-minutes."]}}